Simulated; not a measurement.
{"series": "the reactions of one O vacancy (at O76, a vacancy of O) in a stack of amorphous HfO₂ on amorphous SiO₂ (model 2), by the reagent", "what_changes": "the reagent", "about": "These values are gathered from the members' own records, and the series may have further members that aren't given here. A pair of members is compared in the methods that have both. The methods disagree on it if two put it in opposite orders, each by more than any stated margin, and it's otherwise too close to tell if one is within that margin. Signs are counted likewise. A percentage is null where the mean size is within the margin. Agreement between methods doesn't show that they're right.", "quantities": [{"quantity": "the barrier from the start, in eV", "methods_and_checks": ["Plane-wave PAW DFT, with waves that fade out about a cutoff of 510 eV and end at 561, the one k-point (¼, ¼, ¼) and 0.01 eV of Gaussian smearing. A learned potential proposed each route, and r²SCAN and HSE06 each relaxed its ends and its elastic band, unless a member's note says otherwise. The other hybrids are single points on HSE06's path, and the other functionals on r²SCAN's. Each member has its own lowest route, so the partner atoms can differ, as well as what the series changes. A route has a start and an end. Each is this route's own local minimum, with the reactants or the products side by side, and their lowest form can lie well under it. A site alone was relaxed once from the clean stack's structure, with no search for lower forms. Against 10 measured activation energies of H₂'s reaction with dangling bonds and of the H's loss, with zero-point terms, HSE06 was 0.35 eV off on average (16% of their size). That missed our marks, but beat predicting no change between like cases. The others' mean misses were: HISS 0.36 eV (17%), r²SCAN 0.39 eV (18%). At the Si and Ge of a channel, its barriers counted from H₂ in the gas were on average 0.33 eV too low (21%), and its energies to free an H atom 0.48 eV too high (18%). Some of the measured barriers count from H₂ dissolved in the oxide, which could move that first error by 0.1 eV (6%) either way. Those are all in Si, SiGe, SiC or SiO₂, and no other material's, passivant's or step's energy was checked."], "members": [{"member": "HF", "note": "The step is Si–Si + HF → Si–F + H–Si. In HSE06 and r²SCAN the program warned that an end may lie above its minimum, which would make the barrier from it too low. In HSE06 and r²SCAN an atom over 5 Å away moves by over 0.4 Å between the ends, so the energies may include a change in the stack itself. In r²SCAN another route's start, with the reactants placed otherwise, lies 0.06 eV under this one's, so the barrier from there is that much higher. In r²SCAN another route's end, with the products placed otherwise, lies 0.26 eV under this one's, so the barrier from there is that much higher.", "HSE06": 1.7, "HISS": 1.78, "r²SCAN": 1.57, "r²SCAN+rVV10": 1.57, "RPBE": 1.72}, {"member": "H₂", "note": "The step is Si–Si + H₂ → Si–H + H–Si. In HSE06 and r²SCAN the program warned that an end may lie above its minimum, which would make the barrier from it too low. In HSE06 and r²SCAN an atom over 5 Å away moves by over 0.4 Å between the ends, so the energies may include a change in the stack itself. In HSE06 the path dips at least 0.06 eV under its end on that side of the top, so the barrier from that dip is higher. In r²SCAN another route's end, with the products placed otherwise, lies 0.10 eV under this one's, so the barrier from there is that much higher.", "HSE06": 2.51, "HISS": 2.62, "r²SCAN": 2.43, "r²SCAN+rVV10": 2.42, "RPBE": 2.62}, {"member": "H₂O", "note": "The step is Si–Si + H₂O → Si–OH + H–Si.", "HSE06": 2.15, "HISS": 2.24, "r²SCAN": 2.01, "r²SCAN+rVV10": 1.99, "RPBE": 2.33}, {"member": "an H atom", "note": "The step is Si–Si + a free H atom → Si• + H–Si, or a bridge of H.", "HSE06": 0.12, "HISS": 0.12, "LC-ωPBE": 0.12, "r²SCAN": 0.05, "r²SCAN+rVV10": 0.05, "RPBE": 0.15}], "agreement": {"margin": 0.05, "all methods": {"on_each_member's_sign": {"agree": 3, "disagree": 0, "too_close_to_tell": 1}, "on_each_pair's_order": {"agree": 6, "disagree": 0}}, "HISS against HSE06": {"on_each_member's_sign": {"agree": 4, "disagree": 0}, "on_each_pair's_order": {"agree": 6, "disagree": 0}, "mean_difference": 0.07, "mean_absolute_difference_as_percent_of_the_mean_size": 4.3, "mean_absolute_difference_in_changes_between_members_as_percent_of_their_mean_size": 4.5}, "r²SCAN against HSE06": {"on_each_member's_sign": {"agree": 3, "disagree": 0, "too_close_to_tell": 1}, "on_each_pair's_order": {"agree": 6, "disagree": 0}, "mean_difference": -0.105, "mean_absolute_difference_as_percent_of_the_mean_size": 6.5, "mean_absolute_difference_in_changes_between_members_as_percent_of_their_mean_size": 3.4}, "r²SCAN+rVV10 against HSE06": {"on_each_member's_sign": {"agree": 3, "disagree": 0, "too_close_to_tell": 1}, "on_each_pair's_order": {"agree": 6, "disagree": 0}, "mean_difference": -0.112, "mean_absolute_difference_as_percent_of_the_mean_size": 6.9, "mean_absolute_difference_in_changes_between_members_as_percent_of_their_mean_size": 4.1}, "RPBE against HSE06": {"on_each_member's_sign": {"agree": 4, "disagree": 0}, "on_each_pair's_order": {"agree": 6, "disagree": 0}, "mean_difference": 0.085, "mean_absolute_difference_as_percent_of_the_mean_size": 5.2, "mean_absolute_difference_in_changes_between_members_as_percent_of_their_mean_size": 7.3}}}, {"quantity": "the reverse barrier, in eV", "methods_and_checks": ["Plane-wave PAW DFT, with waves that fade out about a cutoff of 510 eV and end at 561, the one k-point (¼, ¼, ¼) and 0.01 eV of Gaussian smearing. A learned potential proposed each route, and r²SCAN and HSE06 each relaxed its ends and its elastic band, unless a member's note says otherwise. The other hybrids are single points on HSE06's path, and the other functionals on r²SCAN's. Each member has its own lowest route, so the partner atoms can differ, as well as what the series changes. A route has a start and an end. Each is this route's own local minimum, with the reactants or the products side by side, and their lowest form can lie well under it. A site alone was relaxed once from the clean stack's structure, with no search for lower forms. Against 10 measured activation energies of H₂'s reaction with dangling bonds and of the H's loss, with zero-point terms, HSE06 was 0.35 eV off on average (16% of their size). That missed our marks, but beat predicting no change between like cases. The others' mean misses were: HISS 0.36 eV (17%), r²SCAN 0.39 eV (18%). At the Si and Ge of a channel, its barriers counted from H₂ in the gas were on average 0.33 eV too low (21%), and its energies to free an H atom 0.48 eV too high (18%). Some of the measured barriers count from H₂ dissolved in the oxide, which could move that first error by 0.1 eV (6%) either way. Those are all in Si, SiGe, SiC or SiO₂, and no other material's, passivant's or step's energy was checked."], "members": [{"member": "HF", "note": "The step is Si–Si + HF → Si–F + H–Si. In HSE06 and r²SCAN the program warned that an end may lie above its minimum, which would make the barrier from it too low. In HSE06 and r²SCAN an atom over 5 Å away moves by over 0.4 Å between the ends, so the energies may include a change in the stack itself. In r²SCAN another route's start, with the reactants placed otherwise, lies 0.06 eV under this one's, so the barrier from there is that much higher. In r²SCAN another route's end, with the products placed otherwise, lies 0.26 eV under this one's, so the barrier from there is that much higher.", "HSE06": 1.97, "HISS": 2.19, "r²SCAN": 1.99, "r²SCAN+rVV10": 2.0, "RPBE": 1.63}, {"member": "H₂", "note": "The step is Si–Si + H₂ → Si–H + H–Si. In HSE06 and r²SCAN the program warned that an end may lie above its minimum, which would make the barrier from it too low. In HSE06 and r²SCAN an atom over 5 Å away moves by over 0.4 Å between the ends, so the energies may include a change in the stack itself. In HSE06 the path dips at least 0.06 eV under its end on that side of the top, so the barrier from that dip is higher. In r²SCAN another route's end, with the products placed otherwise, lies 0.10 eV under this one's, so the barrier from there is that much higher.", "HSE06": 2.0, "HISS": 2.21, "r²SCAN": 1.95, "r²SCAN+rVV10": 1.95, "RPBE": 1.76}, {"member": "H₂O", "note": "The step is Si–Si + H₂O → Si–OH + H–Si.", "HSE06": 2.23, "HISS": 2.53, "r²SCAN": 2.28, "r²SCAN+rVV10": 2.31, "RPBE": 1.84}, {"member": "an H atom", "note": "The step is Si–Si + a free H atom → Si• + H–Si, or a bridge of H.", "HSE06": 0.67, "HISS": 0.67, "LC-ωPBE": 0.66, "r²SCAN": 0.72, "r²SCAN+rVV10": 0.71, "RPBE": 0.66}], "agreement": {"margin": 0.05, "all methods": {"on_each_member's_sign": {"agree": 4, "disagree": 0}, "on_each_pair's_order": {"agree": 5, "disagree": 0, "too_close_to_tell": 1}}, "HISS against HSE06": {"on_each_member's_sign": {"agree": 4, "disagree": 0}, "on_each_pair's_order": {"agree": 5, "disagree": 0, "too_close_to_tell": 1}, "mean_difference": 0.182, "mean_absolute_difference_as_percent_of_the_mean_size": 10.6, "mean_absolute_difference_in_changes_between_members_as_percent_of_their_mean_size": 19.3}, "r²SCAN against HSE06": {"on_each_member's_sign": {"agree": 4, "disagree": 0}, "on_each_pair's_order": {"agree": 5, "disagree": 0, "too_close_to_tell": 1}, "mean_difference": 0.0175, "mean_absolute_difference_as_percent_of_the_mean_size": 2.5, "mean_absolute_difference_in_changes_between_members_as_percent_of_their_mean_size": 7.0}, "r²SCAN+rVV10 against HSE06": {"on_each_member's_sign": {"agree": 4, "disagree": 0}, "on_each_pair's_order": {"agree": 5, "disagree": 0, "too_close_to_tell": 1}, "mean_difference": 0.025, "mean_absolute_difference_as_percent_of_the_mean_size": 2.9, "mean_absolute_difference_in_changes_between_members_as_percent_of_their_mean_size": 8.5}, "RPBE against HSE06": {"on_each_member's_sign": {"agree": 4, "disagree": 0}, "on_each_pair's_order": {"agree": 5, "disagree": 0, "too_close_to_tell": 1}, "mean_difference": -0.245, "mean_absolute_difference_as_percent_of_the_mean_size": 14.3, "mean_absolute_difference_in_changes_between_members_as_percent_of_their_mean_size": 26.3}}}, {"quantity": "the reaction energy, in eV", "methods_and_checks": ["Plane-wave PAW DFT, with waves that fade out about a cutoff of 510 eV and end at 561, the one k-point (¼, ¼, ¼) and 0.01 eV of Gaussian smearing. A learned potential proposed each route, and r²SCAN and HSE06 each relaxed its ends and its elastic band, unless a member's note says otherwise. The other hybrids are single points on HSE06's path, and the other functionals on r²SCAN's. Each member has its own lowest route, so the partner atoms can differ, as well as what the series changes. A route has a start and an end. Each is this route's own local minimum, with the reactants or the products side by side, and their lowest form can lie well under it. A site alone was relaxed once from the clean stack's structure, with no search for lower forms. Against 10 measured activation energies of H₂'s reaction with dangling bonds and of the H's loss, with zero-point terms, HSE06 was 0.35 eV off on average (16% of their size). That missed our marks, but beat predicting no change between like cases. The others' mean misses were: HISS 0.36 eV (17%), r²SCAN 0.39 eV (18%). At the Si and Ge of a channel, its barriers counted from H₂ in the gas were on average 0.33 eV too low (21%), and its energies to free an H atom 0.48 eV too high (18%). Some of the measured barriers count from H₂ dissolved in the oxide, which could move that first error by 0.1 eV (6%) either way. Those are all in Si, SiGe, SiC or SiO₂, and no other material's, passivant's or step's energy was checked."], "members": [{"member": "HF", "note": "The step is Si–Si + HF → Si–F + H–Si. In HSE06 and r²SCAN the program warned that an end may lie above its minimum, which would make the barrier from it too low. In HSE06 and r²SCAN an atom over 5 Å away moves by over 0.4 Å between the ends, so the energies may include a change in the stack itself. In r²SCAN another route's start, with the reactants placed otherwise, lies 0.06 eV under this one's, so the barrier from there is that much higher. In r²SCAN another route's end, with the products placed otherwise, lies 0.26 eV under this one's, so the barrier from there is that much higher.", "HSE06": -0.27, "HISS": -0.42, "r²SCAN": -0.42, "r²SCAN+rVV10": -0.42, "RPBE": 0.09}, {"member": "H₂", "note": "The step is Si–Si + H₂ → Si–H + H–Si. In HSE06 and r²SCAN the program warned that an end may lie above its minimum, which would make the barrier from it too low. In HSE06 and r²SCAN an atom over 5 Å away moves by over 0.4 Å between the ends, so the energies may include a change in the stack itself. In HSE06 the path dips at least 0.06 eV under its end on that side of the top, so the barrier from that dip is higher. In r²SCAN another route's end, with the products placed otherwise, lies 0.10 eV under this one's, so the barrier from there is that much higher.", "HSE06": 0.52, "HISS": 0.41, "r²SCAN": 0.48, "r²SCAN+rVV10": 0.47, "RPBE": 0.86}, {"member": "H₂O", "note": "The step is Si–Si + H₂O → Si–OH + H–Si.", "HSE06": -0.09, "HISS": -0.3, "r²SCAN": -0.27, "r²SCAN+rVV10": -0.32, "RPBE": 0.49}, {"member": "an H atom", "note": "The step is Si–Si + a free H atom → Si• + H–Si, or a bridge of H.", "HSE06": -0.55, "HISS": -0.56, "LC-ωPBE": -0.53, "r²SCAN": -0.67, "r²SCAN+rVV10": -0.66, "RPBE": -0.51}], "agreement": {"margin": 0.05, "all methods": {"on_each_member's_sign": {"agree": 2, "disagree": 2}, "on_each_pair's_order": {"agree": 6, "disagree": 0}}, "HISS against HSE06": {"on_each_member's_sign": {"agree": 4, "disagree": 0}, "on_each_pair's_order": {"agree": 6, "disagree": 0}, "mean_difference": -0.12, "mean_absolute_difference_as_percent_of_the_mean_size": 33.6, "mean_absolute_difference_in_changes_between_members_as_percent_of_their_mean_size": 18.9}, "r²SCAN against HSE06": {"on_each_member's_sign": {"agree": 4, "disagree": 0}, "on_each_pair's_order": {"agree": 6, "disagree": 0}, "mean_difference": -0.122, "mean_absolute_difference_as_percent_of_the_mean_size": 34.3, "mean_absolute_difference_in_changes_between_members_as_percent_of_their_mean_size": 13.3}, "r²SCAN+rVV10 against HSE06": {"on_each_member's_sign": {"agree": 4, "disagree": 0}, "on_each_pair's_order": {"agree": 6, "disagree": 0}, "mean_difference": -0.135, "mean_absolute_difference_as_percent_of_the_mean_size": 37.8, "mean_absolute_difference_in_changes_between_members_as_percent_of_their_mean_size": 17.1}, "RPBE against HSE06": {"on_each_member's_sign": {"agree": 2, "disagree": 2}, "on_each_pair's_order": {"agree": 6, "disagree": 0}, "mean_difference": 0.33, "mean_absolute_difference_as_percent_of_the_mean_size": 92.3, "mean_absolute_difference_in_changes_between_members_as_percent_of_their_mean_size": 48.4}}}, {"quantity": "the top's height over the separated reactants, with the site neutral, any molecule in the gas and any carrier at the band edge of amorphous HfO₂, in eV", "methods_and_checks": ["Plane-wave PAW DFT, with waves that fade out about a cutoff of 510 eV and end at 561, the one k-point (¼, ¼, ¼) and 0.01 eV of Gaussian smearing. A learned potential proposed each route, and r²SCAN and HSE06 each relaxed its ends and its elastic band, unless a member's note says otherwise. The other hybrids are single points on HSE06's path, and the other functionals on r²SCAN's. Each member has its own lowest route, so the partner atoms can differ, as well as what the series changes. A route has a start and an end. Each is this route's own local minimum, with the reactants or the products side by side, and their lowest form can lie well under it. A site alone was relaxed once from the clean stack's structure, with no search for lower forms. Against 10 measured activation energies of H₂'s reaction with dangling bonds and of the H's loss, with zero-point terms, HSE06 was 0.35 eV off on average (16% of their size). That missed our marks, but beat predicting no change between like cases. The others' mean misses were: HISS 0.36 eV (17%), r²SCAN 0.39 eV (18%). At the Si and Ge of a channel, its barriers counted from H₂ in the gas were on average 0.33 eV too low (21%), and its energies to free an H atom 0.48 eV too high (18%). Some of the measured barriers count from H₂ dissolved in the oxide, which could move that first error by 0.1 eV (6%) either way. Those are all in Si, SiGe, SiC or SiO₂, and no other material's, passivant's or step's energy was checked."], "members": [{"member": "HF", "note": "The step is Si–Si + HF → Si–F + H–Si. In HSE06 and r²SCAN the program warned that an end may lie above its minimum, which would make the barrier from it too low. In HSE06 and r²SCAN an atom over 5 Å away moves by over 0.4 Å between the ends, so the energies may include a change in the stack itself. In r²SCAN another route's start, with the reactants placed otherwise, lies 0.06 eV under this one's, so the barrier from there is that much higher. In r²SCAN another route's end, with the products placed otherwise, lies 0.26 eV under this one's, so the barrier from there is that much higher.", "HSE06": 1.5, "HISS": 1.54, "r²SCAN": 1.18, "r²SCAN+rVV10": 1.02, "RPBE": 1.75}, {"member": "H₂", "note": "The step is Si–Si + H₂ → Si–H + H–Si. In HSE06 and r²SCAN the program warned that an end may lie above its minimum, which would make the barrier from it too low. In HSE06 and r²SCAN an atom over 5 Å away moves by over 0.4 Å between the ends, so the energies may include a change in the stack itself. In HSE06 the path dips at least 0.06 eV under its end on that side of the top, so the barrier from that dip is higher. In r²SCAN another route's end, with the products placed otherwise, lies 0.10 eV under this one's, so the barrier from there is that much higher.", "HSE06": 2.51, "HISS": 2.6, "r²SCAN": 2.38, "r²SCAN+rVV10": 2.27, "RPBE": 2.71}, {"member": "H₂O", "note": "The step is Si–Si + H₂O → Si–OH + H–Si.", "HSE06": 1.99, "HISS": 2.04, "r²SCAN": 1.67, "r²SCAN+rVV10": 1.45, "RPBE": 2.43}, {"member": "an H atom", "note": "The step is Si–Si + a free H atom → Si• + H–Si, or a bridge of H.", "HSE06": 0.13, "HISS": 0.12, "LC-ωPBE": 0.14, "r²SCAN": -0.03, "r²SCAN+rVV10": -0.11, "RPBE": 0.25}], "agreement": {"margin": 0.05, "all methods": {"on_each_member's_sign": {"agree": 3, "disagree": 1}, "on_each_pair's_order": {"agree": 6, "disagree": 0}}, "HISS against HSE06": {"on_each_member's_sign": {"agree": 4, "disagree": 0}, "on_each_pair's_order": {"agree": 6, "disagree": 0}, "mean_difference": 0.0425, "mean_absolute_difference_as_percent_of_the_mean_size": 3.1, "mean_absolute_difference_in_changes_between_members_as_percent_of_their_mean_size": 4.1}, "r²SCAN against HSE06": {"on_each_member's_sign": {"agree": 3, "disagree": 0, "too_close_to_tell": 1}, "on_each_pair's_order": {"agree": 6, "disagree": 0}, "mean_difference": -0.233, "mean_absolute_difference_as_percent_of_the_mean_size": 15.2, "mean_absolute_difference_in_changes_between_members_as_percent_of_their_mean_size": 9.6}, "r²SCAN+rVV10 against HSE06": {"on_each_member's_sign": {"agree": 3, "disagree": 1}, "on_each_pair's_order": {"agree": 6, "disagree": 0}, "mean_difference": -0.375, "mean_absolute_difference_as_percent_of_the_mean_size": 24.5, "mean_absolute_difference_in_changes_between_members_as_percent_of_their_mean_size": 14.9}, "RPBE against HSE06": {"on_each_member's_sign": {"agree": 4, "disagree": 0}, "on_each_pair's_order": {"agree": 6, "disagree": 0}, "mean_difference": 0.253, "mean_absolute_difference_as_percent_of_the_mean_size": 16.5, "mean_absolute_difference_in_changes_between_members_as_percent_of_their_mean_size": 13.2}}}]}